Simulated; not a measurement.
{"formula": "VCl3", "space_group": "R-3", "property": "relaxed structure and ground state", "method": {"name": "r²SCAN", "program": "dft", "in_general": "The crystal is relaxed with density functional theory in a plane-wave PAW code, using r²SCAN, a meta-GGA functional, with spin. DFT starts from a learned potential's guess (PET-MAD or PET-OMat) where that lies near the starting structure, and from the starting structure too where the guess goes far. A few collinear magnetic orders are tried wherever a moment survives, and the relaxation keeps the starting symmetry unless such an order lowers it. All this is at 0 K, for perfectly ordered crystals, without zero-point energy, spin–orbit coupling, a Hubbard U or long-range dispersion forces."}, "caution": "Some of these results are doubtful; see the notes after them.", "structure": {"cell": {"a": 6.125, "c": 18.09}, "sites": [["V", "6c", 0, 0, 0.1666], ["Cl", "18f", 0.0003, 0.3621, 0.4249]], "relaxed_in": "r²SCAN", "starting_structure": "a measured one from the Crystallography Open Database", "before_relaxation": {"space_group": "R-3", "cell": {"a": 6.012, "c": 17.34}, "sites": [["V", "6c", 0, 0, 0.1667], ["Cl", "18f", 0, 0.3333, 0.422]]}}, "values": {"volume_Å3_per_atom": 24.49, "density_g_per_cm3": 2.67, "formation_energy_eV_per_atom": -1.637, "cohesive_energy_eV_per_atom": 3.78, "band_gap_eV": 0.88, "least_direct_gap_eV": 0.88, "magnetic_order": "antiferromagnetic", "net_spin_moment_μB_per_formula_unit": 0.0, "largest_atomic_spin_moment_μB": 1.73}, "measured": ["Measured at an unlisted temperature: a = 6.012 Å and c = 17.340 Å (Klemm and Krose, Zeitschrift für anorganische und allgemeine Chemie 253, 218, 1947; COD 1536707). Cells that old were often given in kX units, and so may be 0.2% too short. The relaxed volume is 8.3% larger. In the measured cell, the relaxed fractional coordinates put every atom within 0.18 Å of its measured place."], "notes_on_the_results": {"notes": ["Relaxed VCl₃: space group R-3, 8 atoms in the primitive cell, 24.49 Å³ per atom, 2.67 g/cm³", "Neighbours: V has 6 Cl at 2.38 Å [VCl₆ octahedron, angles 84 to 95°]. Cl has 2 V at 2.38 Å (96° apart). The shortest V–V distance is 3.54 Å.", "The strongest bonds, judged by their lengths, form layers, and the shortest contact between those is Cl–Cl at 3.85 Å.", "DFT ends in this structure both from the starting structure and from a learned potential's guess.", "Formation energy: −1.637 eV per atom, from bcc V (space group Im-3m) and Cl₂ molecules.", "Cohesive energy: 3.78 eV per atom, from free atoms. The elements' own are V 4.67, Cl 1.30. The calculated values leave out spin–orbit coupling, which lowers the cohesive energy of this crystal by 0.04 eV per atom, to 3.74. That estimate has only the changes in the elements' own cohesive energies.", "Magnetism: antiferromagnetic, with no net moment. Spins are opposed in 1/3 of the V–V pairs at 3.54 Å. The spins form (101) layers 1.7 to 3.4 Å apart, two up and two down. The moments within atomic spheres, whose radii are about 0.4 of each atom's shortest bond and so grow with it, are V ±1.73 μB.", "This is the lowest state found from 11 collinear starts. On the structure to which parallel spins first relaxed, rougher runs with fewer k-points give the states these energies in meV per V, by the share of V–V pairs that are opposed: 1/3 at 3.58 Å, none at 6.00 Å and 1/3 at 6.99 Å, −67; 1/3 at 3.58 Å, all at 6.00 Å and 5/9 at 6.99 Å, −60; this order (1/3 at 3.58 Å, none at 6.00 Å and 4/9 at 6.99 Å), −60; 1/3 at 3.58 Å, all at 6.00 Å and 2/3 at 6.99 Å, −52; parallel, 0; all at 3.58 Å, none at 6.00 Å and 2/3 at 6.99 Å, +173. With each relaxed and with the full k-points, this state lies 1.6 meV per V below parallel spins. The order that is lowest in the list ends 6.2 meV per V above this one. The list leaves out further states, from −51 up. In the list, the states at 0 and +173 are metals.", "Parallel spins gain 101 meV per V by a distortion that changes the crystal's symmetry, to which an opposed order led, and the comparison allows for that.", "This order strains the crystal by up to 1.5% and shifts atoms by up to 0.05 Å, which is averaged out in the structure above. Before that averaging, V has 6 Cl (2 at 2.33, 2 at 2.40 and 2 at 2.43 Å).", "The list is from before parallel spins gained 101 meV per V, so its differences hold much of that gain, and aren't couplings of the spins.", "Band gap (r²SCAN): 0.88 eV, direct. That is in the zone of the magnetic cell, which is twice as large as the crystal's primitive cell and folds its bands."]}, "run_times": {"this_calculation": ["r²SCAN single point, 5 runs (spin-polarised): from 13 s (8 atoms, 4×4×4 k-mesh) to 35 s (16 atoms, 50 k-points, light settings) on 4 vCPUs (Intel Xeon), summing to 1.9 min.", "r²SCAN relaxation, 21 runs (spin-polarised): from 5 s (8 atoms, 200 k-points, 2 steps) to 2.7 min (32 atoms, 30 k-points, 14 steps) on 16 vCPUs, summing to 14 min.", "r²SCAN single point, 11 runs: from 4 s (8 atoms, 100 k-points, light settings) to 27 s (8 atoms, 6×6×6 k-mesh, spin-polarised) on 4 vCPUs (Intel Xeon), summing to 1.8 min.", "r²SCAN single point, 19 runs (spin-polarised, light settings): from 5 s (16 atoms, 32 k-points) to 35 s (32 atoms, 32 k-points) on 16 vCPUs, summing to 3.3 min.", "r²SCAN single point with band energies, 2 runs (16 atoms, 128 k-points, spin-polarised): 23 s (bands at 15 k-points) and 43 s (bands at 192 k-points) on 16 vCPUs (Intel Xeon).", "Together these used 5.2 vCPU-hours."]}}